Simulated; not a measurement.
{"formula": "Sr2Zn4Ge3Bi", "space_group": "P-4m2", "property": "orbital make-up of the electronic states", "method": {"name": "r²SCAN, with Löwdin's projections of the states", "program": "our DFT code", "known_error": "In our tests on 61 crystals, our DFT code and VASP agreed within 0.05 eV on a centre and 1 point on a share nine times in ten, but another choice of orbitals often changes a share by 10 to 60% of itself, and typically moves a centre by 0.1 eV, or by 0.3 for an early metal's d and 0.7 for a metal's p."}, "notes": ["Our DFT code projects the states on free atoms' orbitals, made orthogonal by Löwdin's method, and our own script averages over energy, so counts and shares are approximate.", "A shell's centre is the mean energy of the middle 80% of its filled states, over all its element's atoms, and its marks are the means around their 10% and 90% points. Its count includes its share of the bonds, so a formally empty shell has one too.", "In our tests against measurement (in arXiv:1505.05245 and arXiv:2007.11150), r²SCAN put the d states of Zn and Cd 1.6 to 3.2 eV too high.", "Energies are from the Fermi level, and states are counted down to −17 eV. A shell may have gaps between its marks, so its centre is a mean and needn't be a level. Weight in a distant band can pull a mark far out, and the centre too.", "Densities of states are of both spins, and are converged to about 5%, except beside narrow peaks and in dips. Those at the Fermi level are averaged over about 0.1 eV, so beside a steep edge they take in its tail.", "The rest of the states lies in shells that aren't named, such as most elements' outer s, or in no orbital, as between the atoms. Most metals' empty p shells aren't projected on, so their neighbours' counts and shares take in part of that weight.", "The empty d shell of Sr is projected on for the shares, and not for the counts.", "The d shell of Sr is wide enough to take in part of the neighbours' states, so its weight at the Fermi level can be too high.", "These states are calculated without spin–orbit coupling, which would split Bi 6p."], "values": {"filled_shells": {"Zn 3d": {"electrons_per_atom": 10.0, "centre_eV": -7.87, "lower_mark_eV": -8.1, "upper_mark_eV": -7.5}, "Ge 4s": {"electrons_per_atom": 1.7, "centre_eV": -8.62, "lower_mark_eV": -10.3, "upper_mark_eV": -3.6}, "Ge 4p": {"electrons_per_atom": 3.9, "centre_eV": -2.83, "lower_mark_eV": -6.2, "upper_mark_eV": -0.8}, "Bi 6s": {"electrons_per_atom": 1.9, "centre_eV": -11.52, "lower_mark_eV": -12.9, "upper_mark_eV": -4.9}, "Bi 6p": {"electrons_per_atom": 3.9, "centre_eV": -3.61, "lower_mark_eV": -7.7, "upper_mark_eV": -1.1}}, "states_at_the_fermi_level_per_eV_per_atom": 0.18, "mean_states_per_eV_per_atom_in_ranges_from_the_fermi_level": {"−1.5 to 0 eV": 0.29, "−0.3 to 0 eV": 0.2, "0 to 0.3 eV": 0.15, "0 to 1.5 eV": 0.33}, "shares_at_the_fermi_level_percent": {"Ge 4p": 47, "Bi 6p": 13, "Sr 4d": 11, "Ge 4s": 3, "Bi 6s": 2, "Zn 3d": 2, "the rest": 22}, "states_at_the_fermi_level_per_eV_per_atom_of_its_element": {"Sr 4d": 0.099, "Zn 3d": 0.007, "Ge 4s": 0.02, "Ge 4p": 0.27, "Bi 6s": 0.034, "Bi 6p": 0.23}}, "structure": {"cell": {"a": 4.549, "c": 10.653}, "sites": [["Sr", "2g", 0, 0.5, 0.2352], ["Zn", "1a", 0, 0, 0], ["Zn", "1b", 0.5, 0.5, 0], ["Zn", "2g", 0, 0.5, 0.6462], ["Ge", "1c", 0.5, 0.5, 0.5], ["Ge", "2g", 0, 0.5, 0.8751], ["Bi", "1d", 0, 0, 0.5]], "relaxed_in": "r²SCAN", "starting_structure": "a calculated one from the Alexandria database"}, "ground_state": {"method": "r²SCAN", "program": "our DFT code", "energy_above_hull_meV_per_atom": 70, "magnetic_order": "none"}, "notes_on_the_results": {"notes": ["Within 1.5 eV of the Fermi level the density of states, per eV and atom and averaged over about 0.1 eV, is highest (0.66) at +1.30 eV. Within 1.5 eV of the Fermi level it is lowest (0.089) at +0.30 eV."]}, "run_times": {"this_property": ["Our DFT code, r²SCAN single point with density of states, 2 runs (10 atoms, 256 k-points, 1,575-point k-mesh for the density of states): 34 to 38 s each on 16 vCPUs (AMD EPYC).", "Of these, the runs added for the analysis of the shells (methods run: r²SCAN) used 9.1 vCPU-minutes.", "Of these, the runs added for the analysis of the Fermi level (methods run: r²SCAN) used 10 vCPU-minutes.", "A calculation may also rest on runs that weren't added for it."]}}